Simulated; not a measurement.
{"formula": "Ba2GeP2", "space_group": "P2_1/c", "property": "surface energy and band edges", "of": {"face": "(0 0 1)", "termination": "Ge, with Ba at 0.53 Å beneath it as cut"}, "method": {"name": "r²SCAN+rVV10 on a slab, with HSE06 for the band edges that are marked so", "program": "dft", "known_error": "In our tests on ten faces, ionisation energies were on average 0.4 eV off in HSE06 and 0.8 in r²SCAN, and up to 1.1 and 1.7 too low (MgO), and seven faces' affinities 0.3 and 0.4 eV off on average, and up to 0.9 and 1.2; the surface energy is untested."}, "notes": ["The cut breaks 9.8 Ba–P (3.22 to 3.57 Å), 2.4 Ge–P (2.29 Å) and 1.2 Ge–Ge (2.44 Å) bonds per nm², for the two new faces together.", "The slab is bare and stoichiometric. A learned potential (PET-OMat) chose its cut and starting positions, from which r²SCAN+rVV10 relaxed it, with its middle held. A reconstruction may have been missed."], "caution": "Some of these results are doubtful; see the notes after them.", "structure": {"cell": {"a": 8.561, "b": 9.536, "c": 7.493, "beta": 105.97}, "sites": [["Ba", "4e", 0.0077, 0.1427, 0.2611], ["Ba", "4e", 0.4805, 0.6628, 0.0993], ["Ge", "4e", 0.357, 0.0296, 0.9737], ["P", "4e", 0.2369, 0.5988, 0.6582], ["P", "4e", 0.2446, 0.096, 0.6726]], "relaxed_in": "r²SCAN+rVV10", "starting_structure": "a calculated one from the Materials Project", "slab": {"atoms": 60, "thickness_A": 21.6, "surface_cell": {"a": 8.56, "b": 9.54, "gamma": 90.0}}}, "values": {"surface_energy_J_per_m2": 0.67, "ionisation_energy_eV": 3.15, "electron_affinity_eV": 2.49, "ionisation_energy_hse06_eV": 3.25, "electron_affinity_hse06_eV": 2.31, "gap_at_face_eV": 0.66, "tensile_surface_stress_averaged_over_directions_N_per_m": 0.4, "outer_atoms_move_out_from_slab_middle_A": {"Ge": -0.4}}, "ground_state": {"method": "r²SCAN+rVV10", "program": "dft", "energy_above_hull_meV_per_atom": 0, "magnetic_order": "none"}, "notes_on_the_results": {"notes": ["Relaxing forms new Ge–P bonds of 2.32 Å in place of severed ones.", "It moves Ge atoms by up to 1.4 Å, so the values are of a face that has rearranged, and may no longer end as it was cut.", "The remaining notes are on the crystal's structure and ground state.", "At its size, the gap in r²SCAN+rVV10 is typically 20 to 40% too narrow, by our tests, and can be under half the real one."]}, "run_times": {"this_property": ["The learned potential PET-OMat, first guess at the structure, which DFT may not use (20 atoms): 13 s on 4 vCPUs (Intel Xeon).", "The learned potential PET-OMat, screening and relaxations of candidate slabs, 3 runs (at most 128 atoms): from 45 s (1 face) to 8.2 min (14 faces) on 16 vCPUs, summing to 11 min.", "r²SCAN+rVV10 relaxation in a fixed cell, 8 runs (cell with vacuum): from 44 s (40 atoms, 6 k-points, 6 steps) to 84 s (60 atoms, 9 k-points, 5 steps) on 16 vCPUs (AMD EPYC), summing to 7.9 min.", "r²SCAN+rVV10 single point, 15 runs: from 10 s (20 atoms, 60 k-points) to 74 s (60 atoms, 16 k-points, cell with vacuum) on 16 vCPUs (AMD EPYC), summing to 7.9 min.", "r²SCAN+rVV10 single point with band energies, 5 runs: from 11 s (20 atoms, 36 k-points, bands at 1 k-point) to 3.1 min (60 atoms, 16 k-points, bands at 20 k-points, cell with vacuum) on 16 vCPUs (AMD EPYC), summing to 8.2 min.", "HSE06 single point with band energies (20 atoms, 36 k-points, bands at 2 k-points): 39 s on 32 vCPUs (AMD EPYC).", "HSE06 single point, 4 runs (40 atoms, cell with vacuum): from 24 min (6 k-points) to 89 min (4 k-points) on 16 vCPUs (AMD EPYC), summing to 3.3 h.", "Together these used 63 vCPU-hours.", "These runs were for 4 cuts of its faces together."]}}